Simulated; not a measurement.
{"formula": "Nb2Te3", "space_group": "C2/m", "property": "barrier to an atom's migration", "of": {"atom": "Te", "mechanism": "vacancy", "path": "the easiest"}, "method": {"name": "r²SCAN+rVV10 in a supercell, on paths from nudged elastic bands in the learned potential PET-MAD", "program": "The DFT code, with UPET 0.3.1 and ASE 3.30 for the paths", "known_error": ""}, "notes": ["The barrier is the least energy, above the lowest form of one isolated vacancy, at which the hops that were found join into an endless path. The energy to make the vacancy, its binding to other defects, and zero-point motion are left out.", "The supercell has 50 atoms and repeats every 10.5 Å, with the crystal's lattice held. The vacancy is neutral, since the crystal is a metal.", "The potential's own figures and the size corrections come from structures that the learned potential PET-MAD relaxed and DFT didn't. The potential was trained on r²SCAN.", "Each energy has its own size correction, for the strain between the defect and its periodic copies, which the potential finds in a cell of 300 atoms.", "An element's sites are numbered in the order in which the structure lists them.", "The search follows a limited number of forms and hops, and can miss a lower path.", "Fixed settings of the search for hops, unless a run says otherwise: BFGS relaxes the defect's forms to 0.015 eV/Å or for 150 steps, whichever comes first. Each hop is first relaxed halfway along, in up to 5 of the roomiest ways past the atoms in between. Only hops that may bear on a barrier, and a few more, get a band, by one of those ways. Another way gets one only if its middle lies below that band's top, so a lower way can be missed. A band starts with 5 to 9 images between its ends, and has springs of 1 eV/Å² and the improved tangent. FIRE moves it to 0.3 eV/Å or for 25 steps, and then, with its top image climbing and looser limits for the others, to 0.04 eV/Å or for 80 steps. A band that passes a resting place is split there. A top image that hasn't settled is then moved on its own, by BFGS. A hop is given up if its ends relax to other places, if over 0.12 eV/Å is left on its top image, or if an atom jumps over 2.2 Å between images. In a larger cell BFGS relaxes each form and saddle to 0.01 eV/Å or for 110 steps, with a saddle kept from moving along its unstable mode, or along its band if none is found. It counts as lost there if its fastest atom's distance to one of its 4 nearest neighbours changes by over 0.3 Å. Any band still running 120 minutes into the search is stopped, and so is any relaxation at 180 minutes.", "Fixed settings of the denser bands in PET-MAD: up to 12 hops that still have no saddle, and may decide the easiest path or the barrier that was asked for, get such bands from two starts, and keep the lower. Those have 7 to 35 images between their ends, whatever number the run has set, and springs of 5 eV/Å². FIRE moves them whole for up to 250 steps, and only then do their top images climb, by BFGS. They are given up 220 minutes into the search, and in this potential the search's other two limits on time are 180 minutes longer than usual.", "Fixed settings of DFT's correction of a hop: it takes up to 10 quasi-Newton steps, which start from the potential's force constants and move no atom over 0.2 Å. They end once the next is predicted to change the energy by under 0.02 eV, or 0.06 after the last that is allowed, and that change is added. A saddle whose first forces reach 0.15 eV/Å (rms) is also tested by a step off it, if any step is left.", "The values leave out spin–orbit coupling."], "caution": "Some of these results are doubtful; see the notes after them.", "values": {"barrier_eV": 1.41, "path_crosses_the_crystal": "along b", "hops_calculated_in_DFT": [{"between": "Te3 and Te3", "length_Å": 3.7, "direction": "along b", "saddle_above_the_lowest_form_eV": 1.41}, {"between": "Te2 and Te2", "length_Å": 3.7, "direction": "along b", "saddle_above_the_lowest_form_eV": 2.3}], "neighbours_of_the_moving_atom": {"at_the_limiting_saddle": "2 Nb at 2.68 Å and 5 Te at 3.40 to 3.61 Å", "nearest_other_atom_there": "Nb at 4.41 Å", "nearest_Nb_there_had_they_not_moved": "2.21 to 2.36 Å", "nearest_Nb_when_it_is_on_its_lattice_site": "4 at 2.84 Å"}, "size_correction_in_the_barrier_eV": -0.02, "by_the_learned_potential_alone": {"barrier_eV": 1.6, "energies_along_the_limiting_hop_without_size_correction_eV": [0.0, 0.27, 0.94, 1.47, 1.62, 1.49, 0.96, 0.27, 0.0], "limiting_hop_bows_by_Å": 0.3}}, "structure": {"cell": {"a": 15.151, "b": 3.696, "c": 10.544, "beta": 122.94}, "sites": [["Nb", "4i", 0.1684, 0, 0.3836], ["Nb", "4i", 0.2565, 0, 0.1267], ["Te", "4i", 0.09, 0, 0.8247], ["Te", "4i", 0.3727, 0, 0.4579], ["Te", "4i", 0.376, 0, 0.8478]], "relaxed_in": "r²SCAN+rVV10", "starting_structure": "a calculated one from the Materials Project"}, "ground_state": {"method": "r²SCAN+rVV10", "program": "dft", "energy_above_hull_meV_per_atom": 19, "magnetic_order": "none"}, "notes_on_the_results": {"notes": ["As the potential relaxes it, without DFT, the vacancy is lowest at Te3. It is 0.61 eV higher at Te2 and 0.63 eV higher at Te1.", "On the potential's vacancy and saddle, r²SCAN+rVV10 found forces of 0.19 eV/Å (rms). Relaxing them in r²SCAN+rVV10 moved atoms by up to 0.18 Å. That took 2 steps for the vacancy and 2 steps for the saddle.", "Of 17 candidate hops, the potential has a finished band for 13. The search dropped 2 of the 17 beforehand, for lying over about 5 eV halfway or for sliding to another resting place. With no correction for the cell's size, it has the limiting hop's top at 1.62 eV. The lowest hops that this calculation left to the potential are one from Te3 to Te2, of 3.85 Å, with its top at 1.86 eV; one from Te3 to Te1, of 3.70 Å, at 2.04 eV; one from Te3 to Te2, of 4.08 Å along c, at 2.51 eV. Those with no finished band include one from Te2 to Te2, of 4.65 Å, whose roughly relaxed middle lies at 4.73 eV.", "By the potential alone, on structures that it relaxed and with its size corrections, joining hops into one network in the bc plane takes 0.80 eV more than its own easiest path.", "Joining hops into one network in all three directions takes 2.34 eV, by a calculation that rests partly on structures which only the potential relaxed.", "To the potential this lattice is squeezed, with a mean pressure of 1.3 GPa, which can shift its own values.", "In the supercell the potential has 1.62 eV for the saddle that limits its own easiest path, and on the same structures, with no atom moved, a second potential, PET-OMat, has 1.64 eV."]}, "run_times": {"this_property": ["The learned potential PET-MAD, relaxations and nudged elastic bands for a vacancy's hops, then single points of the smaller cell in PET-OMat (49 atoms, at least 13 paths, minima and saddles relaxed again with 299 atoms): 8.8 min on 16 vCPUs (AMD EPYC).", "The learned potential PET-MAD, finite-difference Hessian to precondition DFT's steps, 3 runs (49 atoms): 27 to 29 s each on 4 vCPUs (AMD EPYC), summing to 84 s.", "r²SCAN+rVV10 single point, 2 runs (49 atoms, 48 k-points): 87 to 93 s each on 16 vCPUs (AMD EPYC).", "r²SCAN+rVV10 single point, 10 runs (49 atoms, 48 k-points): 56 s to 1.9 min each on 16 vCPUs (AMD EPYC), summing to 14 min.", "Together these used 7.1 vCPU-hours."]}}